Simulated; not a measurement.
{"formula": "Mg6CuAg", "space_group": "I4/mmm", "property": "optical response and colour of a metal", "method": {"name": "r²SCAN", "program": "dft", "known_error": "In our tests on 21 metals, its reflectance near 633 nm missed the measured one by 4 percentage points in the median, but by 19 to 28 in copper, TiN and AuAl₂, and in an earlier test by 38 in VN."}, "notes": ["The spectrum is that of independent particles, without local fields or spin–orbit coupling. The free electrons' damping isn't calculated, but taken as 0.1 eV. The transitions between bands are smeared by 0.1 eV, and their lifetimes, which would smooth peaks and dips, are left out.", "A reflectance is a flat surface's at normal incidence, and the colour is that of its mirror reflection in daylight. They and ε are means over polarisations. The film is free-standing and has that mean ε, and the sunlight is AM1.5G. The sphere is far smaller than the wavelength, and a value for a range is a mean over photon energy.", "The lowest plasmon is taken as the first energy at which ε₁ rises through zero with an ε₂ under 2, or under 5 if that zero is sharp. The strongest peak of energy loss can lie far higher. Over 8 eV ε₁ often grazes zero, so the plasmon can be many eV wide, and another zero could have counted. Its energy hasn't been tested against measurement."], "structure": {"cell": {"a": 4.647, "c": 14.428}, "sites": [["Mg", "4e", 0, 0, 0.2493], ["Mg", "8g", 0, 0.5, 0.1064], ["Cu", "2a", 0, 0, 0], ["Ag", "2b", 0, 0, 0.5]], "relaxed_in": "r²SCAN", "starting_structure": "a calculated one from the Alexandria database"}, "values": {"unscreened_plasma_energy_of_free_electrons_eV": 7.3, "least_unscreened_plasma_energy_over_polarisations_eV": 7.12, "polarisation_of_plasmon_and_onset": "none, as they are those of the mean ε", "lowest_plasmon_eV": 10.72, "interband_onset_eV": null, "reflectance_percent": {"450 nm": 87, "550 nm": 85, "633 nm": 83, "650 nm": 82}, "permittivity_at_633_nm": {"ε1": -29, "ε2": 19}, "interband_ε2": {"0.5 eV": 26, "0.75 eV": 26, "1 eV": 60, "1.25 eV": 55, "1.5 eV": 33, "2 eV": 18, "3 eV": 3.5, "5 eV": 1.2}, "plasmonic_quality_−ε1/ε2_at_633_nm": 1.5, "colour_CIELAB": {"L*": 94, "a*": -1, "b*": -1, "C*": 2}, "sunlight_absorbed_by_an_opaque_piece_percent": 17, "daylight_through_a_10_nm_film_percent": 19, "width_of_hyperbolic_range_eV": 0.0, "absorption_of_a_small_sphere_in_water_um2_per_um3": {"400 to 700 nm": 6.7, "700 to 1350 nm": 2.1}, "mean_interband_ε2_from_800_to_2500_nm": 42}, "ground_state": {"method": "r²SCAN", "program": "dft", "energy_above_hull_meV_per_atom": 48, "magnetic_order": "none"}, "notes_on_the_results": {"notes": ["The free electrons' plasma energy is 7.30 eV (7.4 across c and 7.1 along c). With the transitions between bands, the lowest plasmon lies at 10.72 eV, where the mean ε₁ rises through zero and ε₂, with the free electrons' part, is 0.48.", "Up to 8 eV, the mean ε₂ of the transitions between bands has a local peak of 62 at 1.1 eV. It is already over 1 at 0.3 eV, the lowest energy that is looked at, so no onset is given. A clear window, in which it stays under 1 just above the plasmon, is looked for only where the plasmon lies under 5 eV.", "At 633 nm, depending on the polarisation, it reflects 81% across c and 85% along c, a contrast of 4 points.", "The absorption of a small sphere of it in water has no strong, clear peak between 0.5 and 5 eV, but rises to 438 μm² per μm³ by 5 eV. The sphere's plasmon needs ε₁ near −3.5 and a small ε₂."]}, "run_times": {"this_property": ["r²SCAN single point with independent-particle optics (8 atoms, 400 k-points, 200-point k-mesh for the optics, 97 bands, k·p interpolation between the k-points): 45 s on 4 vCPUs (AMD EPYC)."]}}